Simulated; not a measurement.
{"formula": "Cu2In2Te3S", "space_group": "C2", "property": "infrared spectrum", "method": {"name": "r²SCAN+rVV10, from the harmonic vibrations at Γ and the Born charges, with the response to a field in r²SCAN", "program": "dft", "known_error": "In our tests of r²SCAN on 200 measured infrared and Raman lines of 41 crystals, half of the frequencies were within 1.6% and nine in ten within 7%, soft ones worst, but no intensity was compared with a measurement."}, "notes": ["By symmetry, the optical modes are 10A + 11B, seen in both Raman and infrared spectra.", "Only a few kinds of bond are examined in naming a mode's motion, so it may also stretch others.", "The lines are at their harmonic, transverse frequencies. Stability away from Γ wasn't calculated. Intensities are areas, averaged over directions and for a mole of the formula as it's written. A relative one has the largest as 100. Brackets give the direction of the field that is absorbed. Only the main shares of the kinetic energy are given.", "The values leave out spin–orbit coupling.", "The remaining notes are on the crystal's structure and ground state.", "r²SCAN+rVV10 puts Cu's and Ag's filled d levels too high, so such a compound's gap is typically 0.6 to 1.1 eV too narrow, and can close.", "With spin–orbit coupling a gap in r²SCAN+rVV10 is usually too narrow, so it needn't be nearer the real one than the gap without."], "values": {"infrared_active_lines": 21, "strongest_line_cm-1": 277, "its_intensity_km_per_mol": 350, "total_intensity_km_per_mol": 1311, "highest_polar_longitudinal_frequency_cm-1": 297, "lines": [{"frequency_cm-1": 53, "symmetry": "B (⊥ b)", "relative_intensity": 0, "raman_active": true, "kinetic_energy": "Te 40%, In 36%, Cu 21%"}, {"frequency_cm-1": 54, "symmetry": "A (∥ b)", "relative_intensity": 0, "raman_active": true, "kinetic_energy": "Te 40%, In 34%, Cu 23%"}, {"frequency_cm-1": 65, "symmetry": "A (∥ b)", "relative_intensity": 0, "raman_active": true, "kinetic_energy": "Te 47%, Cu 29%, In 24%"}, {"frequency_cm-1": 67, "symmetry": "B (⊥ b)", "relative_intensity": 2, "raman_active": true, "kinetic_energy": "In 39%, Te 31%, Cu 26%"}, {"frequency_cm-1": 71, "symmetry": "B (⊥ b)", "relative_intensity": 3, "raman_active": true, "kinetic_energy": "Cu 39%, Te 30%, In 23%"}, {"frequency_cm-1": 75, "symmetry": "A (∥ b)", "relative_intensity": 0, "raman_active": true, "kinetic_energy": "In 41%, Te 32%, Cu 23%"}, {"frequency_cm-1": 130, "symmetry": "A (∥ b)", "relative_intensity": 0, "raman_active": true, "kinetic_energy": "Cu 78%, In 16%"}, {"frequency_cm-1": 131, "symmetry": "B (⊥ b)", "relative_intensity": 0, "raman_active": true, "kinetic_energy": "Cu 83%"}, {"frequency_cm-1": 145, "symmetry": "B (⊥ b)", "relative_intensity": 11, "raman_active": true, "kinetic_energy": "Te 69%, Cu 20%"}, {"frequency_cm-1": 145, "symmetry": "A (∥ b)", "relative_intensity": 3, "raman_active": true, "kinetic_energy": "Te 71%"}, {"frequency_cm-1": 151, "symmetry": "B (⊥ b)", "relative_intensity": 2, "raman_active": true, "kinetic_energy": "Te 70%, Cu 15%"}, {"frequency_cm-1": 154, "symmetry": "A (∥ b)", "relative_intensity": 16, "raman_active": true, "kinetic_energy": "Cu 52%, Te 27%, In 21%"}, {"frequency_cm-1": 157, "symmetry": "B (⊥ b)", "relative_intensity": 31, "raman_active": true, "kinetic_energy": "Te 51%, Cu 39%"}, {"frequency_cm-1": 161, "symmetry": "A (∥ b)", "relative_intensity": 1, "raman_active": true, "kinetic_energy": "Cu 57%, Te 24%, In 19%"}, {"frequency_cm-1": 165, "symmetry": "B (⊥ b)", "relative_intensity": 37, "raman_active": true, "kinetic_energy": "Te 60%, In 33%"}, {"frequency_cm-1": 172, "symmetry": "A (∥ b)", "relative_intensity": 8, "raman_active": true, "kinetic_energy": "Te 54%, In 43%"}, {"frequency_cm-1": 175, "symmetry": "A (∥ b)", "relative_intensity": 29, "raman_active": true, "kinetic_energy": "In 50%, Te 49%"}, {"frequency_cm-1": 178, "symmetry": "B (⊥ b)", "relative_intensity": 23, "raman_active": true, "kinetic_energy": "In 55%, Te 43%"}, {"frequency_cm-1": 277, "symmetry": "B (⊥ b)", "relative_intensity": 100, "raman_active": true, "kinetic_energy": "S 85%"}, {"frequency_cm-1": 281, "symmetry": "A (∥ b)", "relative_intensity": 48, "raman_active": true, "kinetic_energy": "S 84%"}, {"frequency_cm-1": 285, "symmetry": "B (⊥ b)", "relative_intensity": 59, "raman_active": true, "kinetic_energy": "S 86%", "motion": "stretches Cu–S"}]}, "structure": {"cell": {"a": 13.473, "b": 6.014, "c": 6.04, "beta": 116.6}, "sites": [["Cu", "4c", 0.1131, 0, 0.8351], ["In", "4c", 0.1203, 0.4564, 0.3844], ["Te", "2a", 0, 0.759, 0], ["Te", "4c", 0.2492, 0.7257, 0.7884], ["S", "2b", 0, 0.2036, 0.5]], "relaxed_in": "r²SCAN+rVV10", "starting_structure": "a calculated one from the Open Quantum Materials Database"}, "ground_state": {"method": "r²SCAN+rVV10", "program": "dft", "energy_above_hull_meV_per_atom": 20, "magnetic_order": "none"}, "notes_on_the_results": {"notes": ["The Born charges, as means over directions and each element's atoms, are 0.87 for Cu, 2.84 for In, −1.65 for Te and −2.48 for S. A line's dipole needn't follow from the mean Born charges, since their principal values run from −2.40 to −1.12 for Te and from −3.56 to −1.72 for S."]}, "run_times": {"this_property": ["r²SCAN+rVV10 finite-difference Γ-point phonons with their ground state (8 atoms, 200 k-points): 3.7 min on 16 vCPUs (AMD EPYC).", "r²SCAN DFPT permittivity and Born charges with their ground state (8 atoms, 200 k-points, further k-points of its own for the field's response): 7 s on one H100 GPU.", "Together these used 59 vCPU-minutes and 7 s of an H100."]}}